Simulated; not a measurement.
{"series": "Guests making the same hops into vacancies of amorphous Ni₅₀Ta₅₀: hop 1, between sites of Ni", "what_changes": "the guest", "about": "These values are gathered from the members' own records, and the series may have further members that aren't given here. A pair of members is compared in the methods that have both. The methods disagree on it if two put it in opposite orders, each by more than any stated margin, and it's otherwise too close to tell if one is within that margin. Signs are counted likewise. A percentage is null where the mean size is within the margin. Agreement between methods doesn't show that they're right.", "quantities": [{"quantity": "the energy of putting the guest on that site, against both elements, in eV", "methods_and_checks": ["Plane-wave PAW DFT, on paths that a learned potential proposed, in cells of 100 to 120 atoms that learned potentials quenched. The other methods are single points on them, and PBEsol's and RPBE's are scaled to their own volumes. This missed its check. In 14 cases in glasses of metals alone, changes between guests in the main method's mean activation over the host's own atom were set against those in measured activation energies of diffusion (Hahn et al., 1987; Dörner and Mehrer, 1991; Sharma et al., 1994; Faupel et al., 2003). They were off by a mean of 0.28 eV, or 99% of their measured size, and 3 of the 6 over 0.3 eV had the right sign. No barrier, binding, substitution energy or vacancy's energy was checked by itself. Sites differ, and one guest's barriers in one host scatter by a median 60% of their mean."], "members": [{"member": "Li", "r²SCAN": 1.56, "PBEsol": 1.57, "RPBE": 1.47}, {"member": "Be", "r²SCAN": 0.13, "PBEsol": 0.23, "RPBE": 0.18}, {"member": "B", "r²SCAN": -0.17, "PBEsol": -0.12, "RPBE": -0.01}, {"member": "Na", "r²SCAN": 4.22, "PBEsol": 4.25, "RPBE": 4.16}, {"member": "Al", "r²SCAN": -0.01, "PBEsol": 0.15, "RPBE": 0.07}, {"member": "Si", "r²SCAN": -0.92, "PBEsol": -0.92, "RPBE": -0.78}, {"member": "P", "r²SCAN": -1.48, "PBEsol": -1.51, "RPBE": -1.19}, {"member": "K", "r²SCAN": 7.32, "PBEsol": 7.06, "RPBE": 7.27}, {"member": "Ti", "r²SCAN": 0.77, "PBEsol": 0.76, "RPBE": 0.72}, {"member": "V", "r²SCAN": 0.68, "PBEsol": 0.71, "RPBE": 0.64}, {"member": "Cr"}, {"member": "Mn"}, {"member": "Fe"}, {"member": "Co"}, {"member": "Cu", "r²SCAN": 0.69, "PBEsol": 0.72, "RPBE": 0.72}, {"member": "Zn", "r²SCAN": 0.64, "PBEsol": 0.73, "RPBE": 0.77}, {"member": "Ga", "r²SCAN": 0.02, "PBEsol": 0.11, "RPBE": 0.21}, {"member": "Ge", "r²SCAN": -0.19, "PBEsol": -0.21, "RPBE": -0.03}, {"member": "Y", "r²SCAN": 3.43, "PBEsol": 3.16, "RPBE": 3.17}, {"member": "Zr", "r²SCAN": 1.85, "PBEsol": 1.73, "RPBE": 1.66}, {"member": "Nb", "r²SCAN": 1.35, "PBEsol": 1.33, "RPBE": 1.2}, {"member": "Mo", "r²SCAN": 1.1, "PBEsol": 1.08, "RPBE": 0.96}, {"member": "Ru", "r²SCAN": -0.03, "PBEsol": 0.12, "RPBE": -0.01}, {"member": "Rh", "r²SCAN": -0.37, "PBEsol": -0.25, "RPBE": -0.34}, {"member": "Pd", "r²SCAN": 0.29, "PBEsol": 0.24, "RPBE": 0.25}, {"member": "Ag", "r²SCAN": 2.04, "PBEsol": 1.88, "RPBE": 1.96}, {"member": "In", "r²SCAN": 1.72, "PBEsol": 1.77, "RPBE": 1.88}, {"member": "Sn", "r²SCAN": 1.22, "PBEsol": 1.27, "RPBE": 1.32}, {"member": "Sb", "r²SCAN": 1.07, "PBEsol": 1.06, "RPBE": 1.17}, {"member": "La", "r²SCAN": 4.2, "PBEsol": 3.81, "RPBE": 3.96}, {"member": "Hf", "r²SCAN": 1.65, "PBEsol": 1.57, "RPBE": 1.53}, {"member": "Ta", "r²SCAN": 1.28, "PBEsol": 1.27, "RPBE": 1.15}, {"member": "W", "r²SCAN": 1.28, "PBEsol": 1.25, "RPBE": 1.12}, {"member": "Re", "r²SCAN": 0.45, "PBEsol": 0.58, "RPBE": 0.44}, {"member": "Ir", "r²SCAN": -0.73, "PBEsol": -0.52, "RPBE": -0.66}, {"member": "Pt", "r²SCAN": -0.65, "PBEsol": -0.52, "RPBE": -0.59}, {"member": "Au", "r²SCAN": 0.92, "PBEsol": 0.87, "RPBE": 0.89}, {"member": "Bi", "r²SCAN": 2.76, "PBEsol": 2.64, "RPBE": 2.76}]}, {"quantity": "the guest's binding to the vacancy, positive where they attract, in eV", "methods_and_checks": ["Plane-wave PAW DFT, on paths that a learned potential proposed, in cells of 100 to 120 atoms that learned potentials quenched. The other methods are single points on them, and PBEsol's and RPBE's are scaled to their own volumes. This missed its check. In 14 cases in glasses of metals alone, changes between guests in the main method's mean activation over the host's own atom were set against those in measured activation energies of diffusion (Hahn et al., 1987; Dörner and Mehrer, 1991; Sharma et al., 1994; Faupel et al., 2003). They were off by a mean of 0.28 eV, or 99% of their measured size, and 3 of the 6 over 0.3 eV had the right sign. No barrier, binding, substitution energy or vacancy's energy was checked by itself. Sites differ, and one guest's barriers in one host scatter by a median 60% of their mean."], "members": [{"member": "Li", "r²SCAN": -0.34, "PBEsol": -0.31, "RPBE": -0.32}, {"member": "Be", "r²SCAN": -0.35, "PBEsol": -0.33, "RPBE": -0.32}, {"member": "B", "r²SCAN": 0.36, "PBEsol": 0.34, "RPBE": 0.38}, {"member": "Na", "note": "The guest's places with and without the vacancy are 1.6 Å apart, so the difference between two sites might count as binding."}, {"member": "Al", "r²SCAN": -0.35, "PBEsol": -0.25, "RPBE": -0.26}, {"member": "Si", "r²SCAN": -0.26, "PBEsol": -0.21, "RPBE": -0.19}, {"member": "P", "r²SCAN": 0.02, "PBEsol": -0.01, "RPBE": 0.04}, {"member": "K", "note": "The guest's places with and without the vacancy are 1.7 Å apart, so the difference between two sites might count as binding."}, {"member": "Ti", "r²SCAN": 0.09, "PBEsol": 0.13, "RPBE": 0.07}, {"member": "V", "r²SCAN": 0.0, "PBEsol": 0.02, "RPBE": -0.01}, {"member": "Cr"}, {"member": "Mn"}, {"member": "Fe"}, {"member": "Co"}, {"member": "Cu", "r²SCAN": -0.12, "PBEsol": -0.1, "RPBE": -0.1}, {"member": "Zn", "r²SCAN": -0.17, "PBEsol": -0.13, "RPBE": -0.11}, {"member": "Ga", "r²SCAN": -0.15, "PBEsol": -0.1, "RPBE": -0.08}, {"member": "Ge", "r²SCAN": 0.0, "PBEsol": 0.04, "RPBE": 0.06}, {"member": "Y", "note": "The guest's places with and without the vacancy are 1.7 Å apart, so the difference between two sites might count as binding."}, {"member": "Zr", "note": "The guest's places with and without the vacancy are 1.0 Å apart, so the difference between two sites might count as binding."}, {"member": "Nb", "r²SCAN": 0.49, "PBEsol": 0.46, "RPBE": 0.36}, {"member": "Mo", "r²SCAN": 0.27, "PBEsol": 0.26, "RPBE": 0.2}, {"member": "Ru", "r²SCAN": 0.24, "PBEsol": 0.22, "RPBE": 0.2}, {"member": "Rh", "r²SCAN": 0.29, "PBEsol": 0.27, "RPBE": 0.25}, {"member": "Pd", "r²SCAN": 0.29, "PBEsol": 0.27, "RPBE": 0.25}, {"member": "Ag", "r²SCAN": 0.28, "PBEsol": 0.27, "RPBE": 0.27}, {"member": "In", "r²SCAN": 0.27, "PBEsol": 0.33, "RPBE": 0.3}, {"member": "Sn", "r²SCAN": 0.32, "PBEsol": 0.39, "RPBE": 0.35}, {"member": "Sb", "note": "Its record lists a doubt.", "r²SCAN": 0.46, "PBEsol": 0.51, "RPBE": 0.48}, {"member": "La", "note": "The guest's places with and without the vacancy are 1.8 Å apart, so the difference between two sites might count as binding."}, {"member": "Hf", "r²SCAN": 0.57, "PBEsol": 0.58, "RPBE": 0.48}, {"member": "Ta", "r²SCAN": 0.31, "PBEsol": 0.32, "RPBE": 0.22}, {"member": "W", "r²SCAN": 0.2, "PBEsol": 0.19, "RPBE": 0.15}, {"member": "Re", "r²SCAN": 0.19, "PBEsol": 0.17, "RPBE": 0.15}, {"member": "Ir", "r²SCAN": 0.31, "PBEsol": 0.28, "RPBE": 0.26}, {"member": "Pt", "r²SCAN": 0.37, "PBEsol": 0.34, "RPBE": 0.32}, {"member": "Au", "r²SCAN": 0.39, "PBEsol": 0.36, "RPBE": 0.34}, {"member": "Bi", "r²SCAN": 0.88, "PBEsol": 0.93, "RPBE": 0.88}]}, {"quantity": "the hop's barrier, in eV", "methods_and_checks": ["Plane-wave PAW DFT, on paths that a learned potential proposed, in cells of 100 to 120 atoms that learned potentials quenched. The other methods are single points on them, and PBEsol's and RPBE's are scaled to their own volumes. This missed its check. In 14 cases in glasses of metals alone, changes between guests in the main method's mean activation over the host's own atom were set against those in measured activation energies of diffusion (Hahn et al., 1987; Dörner and Mehrer, 1991; Sharma et al., 1994; Faupel et al., 2003). They were off by a mean of 0.28 eV, or 99% of their measured size, and 3 of the 6 over 0.3 eV had the right sign. No barrier, binding, substitution energy or vacancy's energy was checked by itself. Sites differ, and one guest's barriers in one host scatter by a median 60% of their mean."], "members": [{"member": "Li", "r²SCAN": 0.22, "PBEsol": 0.19, "RPBE": 0.18}, {"member": "Be", "r²SCAN": 0.85, "PBEsol": 0.78, "RPBE": 0.78}, {"member": "B", "r²SCAN": 1.25, "PBEsol": 1.28, "RPBE": 1.18}, {"member": "Na", "note": "From both sites the guest relaxed to within 1 Å of one place, so it makes no hop between them."}, {"member": "Al", "r²SCAN": 0.31, "PBEsol": 0.27, "RPBE": 0.31}, {"member": "Si", "r²SCAN": 0.53, "PBEsol": 0.48, "RPBE": 0.48}, {"member": "P", "r²SCAN": 0.63, "PBEsol": 0.55, "RPBE": 0.54}, {"member": "K", "note": "From both sites the guest relaxed to within 1 Å of one place, so it makes no hop between them."}, {"member": "Ti", "note": "From both sites the guest relaxed to within 1 Å of one place, so it makes no hop between them."}, {"member": "V", "note": "From both sites the guest relaxed to within 1 Å of one place, so it makes no hop between them."}, {"member": "Cr"}, {"member": "Mn"}, {"member": "Fe"}, {"member": "Co"}, {"member": "Ni", "r²SCAN": 0.93, "PBEsol": 0.86, "RPBE": 0.83}, {"member": "Cu", "r²SCAN": 0.68, "PBEsol": 0.63, "RPBE": 0.59}, {"member": "Zn", "r²SCAN": 0.43, "PBEsol": 0.38, "RPBE": 0.36}, {"member": "Ga", "r²SCAN": 0.33, "PBEsol": 0.29, "RPBE": 0.29}, {"member": "Ge", "r²SCAN": 0.35, "PBEsol": 0.31, "RPBE": 0.3}, {"member": "Y", "note": "From both sites the guest relaxed to within 1 Å of one place, so it makes no hop between them."}, {"member": "Zr", "note": "From both sites the guest relaxed to within 1 Å of one place, so it makes no hop between them."}, {"member": "Nb", "note": "From both sites the guest relaxed to within 1 Å of one place, so it makes no hop between them."}, {"member": "Mo", "note": "From both sites the guest relaxed to within 1 Å of one place, so it makes no hop between them."}, {"member": "Ru", "r²SCAN": 0.78, "PBEsol": 0.72, "RPBE": 0.74}, {"member": "Rh", "r²SCAN": 0.88, "PBEsol": 0.81, "RPBE": 0.82}, {"member": "Pd", "r²SCAN": 0.75, "PBEsol": 0.69, "RPBE": 0.67}, {"member": "Ag", "r²SCAN": 0.36, "PBEsol": 0.32, "RPBE": 0.28}, {"member": "In", "note": "The guest hardly rests at its start, as its path rises by under 0.05 eV, on the band or in the single points."}, {"member": "Sn", "note": "The guest hardly rests at its start, as its path rises by under 0.05 eV, on the band or in the single points."}, {"member": "Sb", "note": "Its record lists a doubt.", "r²SCAN": 0.17, "PBEsol": 0.14, "RPBE": 0.14}, {"member": "La", "note": "From both sites the guest relaxed to within 1 Å of one place, so it makes no hop between them."}, {"member": "Hf", "note": "From both sites the guest relaxed to within 1 Å of one place, so it makes no hop between them."}, {"member": "Ta", "note": "From both sites the guest relaxed to within 1 Å of one place, so it makes no hop between them."}, {"member": "W", "note": "From both sites the guest relaxed to within 1 Å of one place, so it makes no hop between them."}, {"member": "Re", "r²SCAN": 0.72, "PBEsol": 0.66, "RPBE": 0.71}, {"member": "Ir", "r²SCAN": 1.07, "PBEsol": 0.97, "RPBE": 1.01}, {"member": "Pt", "r²SCAN": 0.97, "PBEsol": 0.88, "RPBE": 0.9}, {"member": "Au", "r²SCAN": 0.58, "PBEsol": 0.51, "RPBE": 0.5}, {"member": "Bi", "note": "From both sites the guest relaxed to within 1 Å of one place, so it makes no hop between them."}]}, {"quantity": "the energy of forming the vacancy beside the guest and making the hop, over that for the host's own atom, in eV", "methods_and_checks": ["Plane-wave PAW DFT, on paths that a learned potential proposed, in cells of 100 to 120 atoms that learned potentials quenched. The other methods are single points on them, and PBEsol's and RPBE's are scaled to their own volumes. This missed its check. In 14 cases in glasses of metals alone, changes between guests in the main method's mean activation over the host's own atom were set against those in measured activation energies of diffusion (Hahn et al., 1987; Dörner and Mehrer, 1991; Sharma et al., 1994; Faupel et al., 2003). They were off by a mean of 0.28 eV, or 99% of their measured size, and 3 of the 6 over 0.3 eV had the right sign. No barrier, binding, substitution energy or vacancy's energy was checked by itself. Sites differ, and one guest's barriers in one host scatter by a median 60% of their mean."], "members": [{"member": "Li", "r²SCAN": -0.37, "PBEsol": -0.36, "RPBE": -0.33}, {"member": "Be", "r²SCAN": 0.27, "PBEsol": 0.25, "RPBE": 0.27}, {"member": "B", "r²SCAN": -0.03, "PBEsol": 0.08, "RPBE": -0.03}, {"member": "Na", "note": "From both sites the guest relaxed to within 1 Å of one place, so it makes no hop between them."}, {"member": "Al", "r²SCAN": -0.27, "PBEsol": -0.33, "RPBE": -0.27}, {"member": "Si", "r²SCAN": -0.14, "PBEsol": -0.17, "RPBE": -0.15}, {"member": "P", "r²SCAN": -0.32, "PBEsol": -0.3, "RPBE": -0.33}, {"member": "K", "note": "From both sites the guest relaxed to within 1 Å of one place, so it makes no hop between them."}, {"member": "Ti", "note": "From both sites the guest relaxed to within 1 Å of one place, so it makes no hop between them."}, {"member": "V", "note": "From both sites the guest relaxed to within 1 Å of one place, so it makes no hop between them."}, {"member": "Cr"}, {"member": "Mn"}, {"member": "Fe"}, {"member": "Co"}, {"member": "Cu", "r²SCAN": -0.13, "PBEsol": -0.13, "RPBE": -0.14}, {"member": "Zn", "r²SCAN": -0.33, "PBEsol": -0.35, "RPBE": -0.36}, {"member": "Ga", "r²SCAN": -0.45, "PBEsol": -0.47, "RPBE": -0.46}, {"member": "Ge", "r²SCAN": -0.58, "PBEsol": -0.59, "RPBE": -0.59}, {"member": "Y", "note": "From both sites the guest relaxed to within 1 Å of one place, so it makes no hop between them."}, {"member": "Zr", "note": "From both sites the guest relaxed to within 1 Å of one place, so it makes no hop between them."}, {"member": "Nb", "note": "From both sites the guest relaxed to within 1 Å of one place, so it makes no hop between them."}, {"member": "Mo", "note": "From both sites the guest relaxed to within 1 Å of one place, so it makes no hop between them."}, {"member": "Ru", "r²SCAN": -0.39, "PBEsol": -0.37, "RPBE": -0.29}, {"member": "Rh", "r²SCAN": -0.34, "PBEsol": -0.32, "RPBE": -0.26}, {"member": "Pd", "r²SCAN": -0.47, "PBEsol": -0.45, "RPBE": -0.41}, {"member": "Ag", "r²SCAN": -0.85, "PBEsol": -0.81, "RPBE": -0.82}, {"member": "In", "note": "The guest hardly rests at its start, as its path rises by under 0.05 eV, on the band or in the single points."}, {"member": "Sn", "note": "The guest hardly rests at its start, as its path rises by under 0.05 eV, on the band or in the single points."}, {"member": "Sb", "note": "Its record lists a doubt.", "r²SCAN": -1.21, "PBEsol": -1.23, "RPBE": -1.17}, {"member": "La", "note": "From both sites the guest relaxed to within 1 Å of one place, so it makes no hop between them."}, {"member": "Hf", "note": "From both sites the guest relaxed to within 1 Å of one place, so it makes no hop between them."}, {"member": "Ta", "note": "From both sites the guest relaxed to within 1 Å of one place, so it makes no hop between them."}, {"member": "W", "note": "From both sites the guest relaxed to within 1 Å of one place, so it makes no hop between them."}, {"member": "Re", "r²SCAN": -0.41, "PBEsol": -0.38, "RPBE": -0.27}, {"member": "Ir", "r²SCAN": -0.17, "PBEsol": -0.17, "RPBE": -0.09}, {"member": "Pt", "r²SCAN": -0.32, "PBEsol": -0.32, "RPBE": -0.25}, {"member": "Au", "r²SCAN": -0.73, "PBEsol": -0.72, "RPBE": -0.67}, {"member": "Bi", "note": "From both sites the guest relaxed to within 1 Å of one place, so it makes no hop between them."}]}]}